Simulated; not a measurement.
{"formula": "Ba2Zr3S8", "space_group": "C2/m", "property": "phonon spectrum", "method": {"name": "harmonic phonons by finite displacements in r²SCAN+rVV10", "program": "The DFT code for the forces and phonopy 4.13 for the interpolation, with our own scripts for the force constants and sums", "known_error": "In our tests of r²SCAN on insulators without moments, the highest optical frequency at Γ, without any longitudinal shift, was typically 1.3% from the measured one (91 crystals) and the entropy at 298 K 1.2% (62), with nine in ten within about 6 and 4%, but one soft polar mode was 30% too low."}, "notes": ["The force constants are from frozen waves at 6 distinct wavevectors, on a superlattice that is at least 13 Å across.", "The LO–TO splitting is from Born charges and ε∞ found by perturbation theory with r²SCAN.", "The optical frequencies at Γ are without the shift of the longitudinal modes.", "The sums over the modes are given whether or not the crystal survives to each temperature, and leave out anharmonicity and thermal expansion.", "An instability between the calculated wavevectors could be missed, as could a weak one to a uniform strain.", "The Debye temperature is that of a Debye spectrum with the same mean frequency, and can lie far from the usual one, which rests on the sound waves.", "The dispersion's lines are in the reciprocal axes of the conventional cell, and run from Γ up to the wave that doubles the primitive cell. A point with * is interpolated, which is least sure for the lowest branches, and can make a real mode imaginary. At ζ = 0 the longitudinal modes have their shift for that direction.", "Wavevectors q are in the reciprocal axes of the conventional cell.", "The remaining notes are on the crystal's structure and ground state.", "The gap in r²SCAN+rVV10 is typically 20 to 30% too narrow, by our tests."], "structure": {"cell": {"a": 14.863, "b": 7.653, "c": 6.583, "beta": 108.23}, "sites": [["Ba", "4i", 0.2637, 0, 0.8281], ["Zr", "2a", 0, 0, 0], ["Zr", "4h", 0, 0.2618, 0.5], ["S", "4i", 0.0994, 0, 0.3977], ["S", "4i", 0.39, 0, 0.5337], ["S", "8j", 0.1001, 0.2308, 0.8928]], "relaxed_in": "r²SCAN+rVV10", "starting_structure": "a calculated one from the Alexandria database"}, "values": {"has_imaginary_modes": false, "highest_frequency_cm-1": 374, "optical_frequencies_at_gamma_cm-1": [66, 66, 69, 78, 86, 90, 90, 118, 118, 119, 136, 143, 148, 163, 167, 168, 181, 193, 199, 202, 209, 228, 236, 236, 249, 255, 289, 290, 290, 297, 297, 318, 322, 326, 341, 352], "highest_longitudinal_frequency_at_gamma_cm-1": 374, "frequencies_at_zone_boundary_cm-1": {"q = (1/2, 1/2, 1/2)": [21, 51, 55, 65, 67, 73, 77, 81, 90, 109, 117, 120, 136, 138, 156, 159, 164, 167, 168, 183, 198, 200, 201, 209, 221, 239, 243, 243, 284, 286, 292, 295, 304, 313, 314, 321, 338, 351, 354], "q = (1, 0, 0)": [36, 44, 45, 65, 66, 73, 80, 81, 83, 105, 107, 124, 130, 131, 134, 150, 161, 166, 170, 176, 190, 199, 210, 211, 229, 235, 236, 249, 254, 289, 292, 293, 293, 303, 321, 323, 345, 357, 372], "q = (1/2, 1/2, 0)": [36, 39, 49, 67, 70, 77, 82, 82, 89, 101, 115, 119, 123, 131, 154, 157, 164, 170, 171, 173, 196, 200, 205, 222, 226, 236, 250, 257, 279, 288, 291, 295, 297, 316, 324, 326, 341, 344, 354], "q = (1, 0, 1/2)": [38, 45, 50, 59, 64, 69, 71, 73, 85, 98, 114, 125, 128, 143, 153, 156, 157, 163, 170, 178, 195, 199, 204, 208, 225, 232, 242, 257, 286, 287, 290, 291, 297, 307, 324, 328, 333, 353, 360], "q = (0, 0, 1/2)": [47, 56, 59, 64, 65, 73, 75, 82, 87, 92, 100, 122, 125, 145, 148, 152, 159, 164, 167, 178, 194, 202, 206, 207, 224, 233, 238, 258, 289, 290, 292, 301, 306, 315, 316, 324, 325, 346, 355]}, "dispersion_cm-1": {"(ζ, 0, 0)": {"ζ = 0": [0, 0, 0, 66, 66, 69, 78, 86, 90, 93, 118, 119, 127, 143, 144, 148, 163, 167, 178, 184, 193, 199, 202, 209, 228, 236, 236, 252, 255, 289, 290, 294, 297, 297, 318, 322, 341, 352, 374], "ζ = 1/2*": [17, 30, 50, 59, 68, 72, 73, 85, 85, 92, 118, 118, 127, 139, 143, 149, 162, 168, 173, 177, 192, 199, 207, 210, 228, 235, 236, 250, 255, 288, 290, 293, 296, 300, 319, 322, 343, 355, 373], "ζ = 1": [36, 44, 45, 65, 66, 73, 80, 81, 83, 105, 107, 124, 130, 131, 134, 150, 161, 166, 170, 176, 190, 199, 210, 211, 229, 235, 236, 249, 254, 289, 292, 293, 293, 303, 321, 323, 345, 357, 372]}, "(0, ζ, 0)": {"ζ = 0": [0, 0, 0, 66, 66, 69, 78, 86, 90, 90, 118, 118, 127, 136, 143, 148, 165, 168, 181, 193, 199, 202, 209, 222, 228, 236, 249, 255, 270, 290, 290, 297, 297, 317, 318, 326, 341, 352, 354], "ζ = 1/2*": [30, 41, 58, 62, 69, 70, 82, 84, 87, 112, 115, 117, 122, 127, 151, 161, 164, 170, 172, 172, 197, 198, 205, 222, 227, 234, 249, 258, 280, 287, 292, 293, 302, 316, 319, 332, 336, 346, 354], "ζ = 1": [36, 44, 45, 65, 66, 73, 80, 81, 83, 105, 107, 124, 130, 131, 134, 150, 161, 166, 170, 176, 190, 199, 210, 211, 229, 235, 236, 249, 254, 289, 292, 293, 293, 303, 321, 323, 345, 357, 372]}, "(0, 0, ζ)": {"ζ = 0": [0, 0, 0, 66, 66, 69, 78, 86, 90, 92, 118, 119, 119, 143, 148, 159, 163, 167, 168, 193, 198, 199, 202, 218, 228, 236, 236, 255, 278, 289, 290, 297, 297, 316, 322, 325, 341, 352, 362], "ζ = 1/4*": [30, 33, 58, 61, 69, 73, 74, 83, 84, 99, 104, 110, 127, 145, 152, 157, 159, 165, 166, 183, 200, 201, 205, 213, 227, 234, 236, 256, 281, 290, 293, 297, 301, 314, 320, 324, 341, 346, 358], "ζ = 1/2": [47, 56, 59, 64, 65, 73, 75, 82, 87, 92, 100, 122, 125, 145, 148, 152, 159, 164, 167, 178, 194, 202, 206, 207, 224, 233, 238, 258, 289, 290, 292, 301, 306, 315, 316, 324, 325, 346, 355]}}, "density_of_states": {"bin_width_cm-1": 20, "percent_of_modes": [0, 3, 5, 10, 6, 5, 5, 6, 9, 6, 6, 7, 4, 1, 10, 6, 5, 6, 0]}, "mean_frequency_cm-1": 189, "mean_frequency_by_element_cm-1": {"Ba": 88, "Zr": 153, "S": 228}, "debye_temperature_of_the_mean_frequency_K": 363, "widest_gap_cm-1": 0, "zero_point_energy_meV_per_atom": 35.2, "vibrational_free_energy_meV_per_atom": {"50 K": 34, "100 K": 31, "200 K": 12, "298 K": -17, "600 K": -147, "1000 K": -379}, "vibrational_entropy_J_per_K_mol_atoms": {"50 K": 4.1, "100 K": 11.3, "200 K": 23.7, "298 K": 32.5, "600 K": 49.2, "1000 K": 61.7}, "isochoric_heat_capacity_J_per_K_mol_atoms": {"50 K": 6.9, "100 K": 14.3, "200 K": 20.9, "298 K": 22.9, "600 K": 24.4, "1000 K": 24.8}, "isochoric_specific_heat_at_298_K_J_per_g_K": 0.371, "mean_on_site_force_constant_N_per_m": {"Ba": 79, "Zr": 168, "S": 112}, "rms_displacement_along_one_axis_at_298_K_Å": {"Ba": 0.118, "Zr": 0.109, "S": 0.117}, "rms_displacement_along_one_axis_at_0_K_Å": {"Ba": 0.042, "Zr": 0.042, "S": 0.055}, "rms_displacement_by_axis_at_298_K_Å": {"Ba": {"a": 0.11, "b": 0.126, "c": 0.123}, "Zr": {"a": 0.115, "b": 0.108, "c": 0.106}, "S": {"a": 0.114, "b": 0.115, "c": 0.12}}}, "ground_state": {"method": "r²SCAN+rVV10", "program": "dft", "energy_above_hull_meV_per_atom": 52, "magnetic_order": "none"}, "notes_on_the_results": {"notes": ["The zone's boundary is listed only where a wave doubles the cell. The softest mode there has 37% of its kinetic energy on S, 33% on Zr and 30% on Ba. S moves furthest.", "The spectrum has no gap wider than 6 cm⁻¹."]}, "run_times": {"this_property": ["r²SCAN+rVV10 single point, 106 runs: from 8 s (13 atoms, 64 k-points) to 22 s (26 atoms, 32 k-points) on 16 vCPUs (AMD EPYC), summing to 28 min.", "r²SCAN DFPT permittivity and Born charges with their ground state (13 atoms, 48 k-points, further k-points of its own for the field's response): 30 s on 16 vCPUs (AMD EPYC).", "phonopy, phonon spectrum and thermal properties from given force constants (13 atoms): 5 s on 4 vCPUs (AMD EPYC).", "phonopy, phonon density of states from given force constants (13 atoms): 3 s on 4 vCPUs (AMD EPYC).", "phonopy, phonon dispersion from given force constants (13 atoms): 2 s on 4 vCPUs (AMD EPYC).", "Together these used 7.5 vCPU-hours."]}}